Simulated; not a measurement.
{"formula": "La2Au3Ga6", "space_group": "P-62m", "property": "electric field gradients and quadrupole couplings", "method": {"name": "r²SCAN", "program": "dft", "known_error": "These runs use's own PAW data, which differ from the ground state's."}, "notes": ["The gradients are for atoms at rest. Vzz is the tensor's principal value of largest size. A coupling is the size of eQVzz/h, for the isotope's tabulated quadrupole moment Q (Stone, IAEA, INDC(NDS)-0833, 2021). A site's number counts its element's sites in the structure's order.", "Spin–orbit coupling is left out, which can move the gradients at and beside Au. In our tests it moved some heavy elements' by next to nothing, and Bi's in Bi₂Se₃ by over half."], "caution": "Some of these results are doubtful; see the notes after them.", "structure": {"cell": {"a": 7.822, "c": 4.356}, "sites": [["La", "2c", "1/3", "2/3", 0], ["Au", "3g", 0.3629, 0, 0.5], ["Ga", "3f", 0.189, 0, 0], ["Ga", "3g", 0.6914, 0, 0.5]], "relaxed_in": "r²SCAN", "starting_structure": "a calculated one from the Alexandria database"}, "values": {"sites": {"La": {"Vzz_1e21_V_per_m2": -4.85, "asymmetry": 0.0, "isotope": "139La", "quadrupole_coupling_size_MHz": 24.2, "highest_NQR_line_MHz": 5.18}, "Au": {"Vzz_1e21_V_per_m2": 4.03, "asymmetry": 0.61, "Vzz_axis": "at right angles to c", "isotope": "197Au", "quadrupole_coupling_size_MHz": 53.3, "highest_NQR_line_MHz": 28.3}, "Ga1": {"Vzz_1e21_V_per_m2": -5.15, "asymmetry": 0.92, "isotope": "69Ga", "quadrupole_coupling_size_MHz": 21.3, "highest_NQR_line_MHz": 12.1}, "Ga2": {"Vzz_1e21_V_per_m2": 8.38, "asymmetry": 0.47, "isotope": "69Ga", "quadrupole_coupling_size_MHz": 34.7, "highest_NQR_line_MHz": 17.9}}}, "ground_state": {"method": "r²SCAN", "program": "dft", "energy_above_hull_meV_per_atom": 54, "magnetic_order": "none"}, "notes_on_the_results": {"notes": ["At Au, a coarser mesh of k-points changes the gradient by 11%.", "By Löwdin's projections in the DFT code, Au's d orbitals hold 9.51 electrons, and dxy + dx²−y² − (dxz + dyz)/2 − dz² is −0.02, with z along the axis of Vzz. These counts move charge from anions to cations, so they compare only between sites with like neighbours, and to about 0.03 electron. A positive imbalance makes Vzz more positive, but uneven p orbitals, which aren't counted, often outweigh it.", "The gradient at Au is less sure than the known error says. Those of linear gold(I) were 11 to 38% too small, and those of square-planar gold(III) up to 1.9 mm/s off, most of all where the measured one is near zero.", "At La, Ga1 and Ga2, a coarser mesh of k-points may change the gradient by up to a quarter, or by 0.04 × 10²¹ V/m² where it is small.", "Where the asymmetry is near 1, Vzz's sign and axis say little."]}, "run_times": {"this_property": ["r²SCAN single point with electric field gradients (11 atoms, 960 k-points): 48 s on 4 vCPUs (Intel Xeon).", "r²SCAN single point with electric field gradients on a coarser k-mesh as a check (11 atoms, 588 k-points): 46 s on 4 vCPUs (Intel Xeon).", "r²SCAN single point (11 atoms, 588 k-points): 65 s on 4 vCPUs (AMD EPYC).", "Together these used 11 vCPU-minutes."]}}